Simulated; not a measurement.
{"formula": "Li2ZnAt4", "space_group": "I-42m", "property": "electric field gradients and quadrupole couplings", "method": {"name": "r²SCAN+rVV10", "program": "dft", "known_error": "In our tests on 74 crystals, 83 quadrupole couplings of various elements lay typically 10% from the measured ones, and within 25% four times in five, though small ones can be far off."}, "notes": ["The gradients are for atoms at rest. Vzz is the tensor's principal value of largest size. A coupling is the size of eQVzz/h, for the isotope's tabulated quadrupole moment Q (Stone, IAEA, INDC(NDS)-0833, 2021).", "Spin–orbit coupling is left out, which can move the gradients at and beside At. In our tests it moved some heavy elements' by next to nothing, and Bi's in Bi₂Se₃ by over half.", "We haven't compared a gradient at At with measurement, so the known error doesn't cover it.", "The remaining notes are on the crystal's structure and ground state.", "Nearly all the compounds of At from which the hull is built are copies of like elements' compounds, so a missing competing phase is likelier than usual.", "Spin–orbit coupling, left out unless a result names it, is strong in At. In our r²SCAN tests it raised four astatides' formation energies by 0.2 eV per At atom, lowered KAtF₄'s by as much, and narrowed the astatides' gaps by up to 0.9 eV.", "The gap in r²SCAN+rVV10 is typically 20 to 30% too narrow, by our tests.", "With spin–orbit coupling a gap in r²SCAN+rVV10 is usually too narrow, so it needn't be nearer the real one than the gap without."], "caution": "The crystal's structure or ground state is in some doubt; see the notes after the results.", "values": {"sites": {"Li": {"Vzz_1e21_V_per_m2": 0.0}, "Zn": {"Vzz_1e21_V_per_m2": 0.62, "asymmetry": 0.0, "Vzz_axis": "along c", "isotope": "67Zn", "quadrupole_coupling_size_MHz": 1.84, "highest_NQR_line_MHz": 0.553}, "At": {"Vzz_1e21_V_per_m2": 68.4, "asymmetry": 0.32}}}, "structure": {"cell": {"a": 6.479, "c": 12.403}, "sites": [["Li", "4d", 0, 0.5, 0.25], ["Zn", "2a", 0, 0, 0], ["At", "8i", 0.2514, 0.2514, 0.1163]], "relaxed_in": "r²SCAN+rVV10", "starting_structure": "a guess, made by putting other elements into another crystal's structure, with its cell estimated from like compounds, by learned potentials and a fit to DFT's volumes"}, "ground_state": {"method": "r²SCAN+rVV10", "program": "dft", "energy_above_hull_meV_per_atom": 14, "magnetic_order": "none"}, "notes_on_the_results": {"notes": ["At Li, Vzz is under 0.005 in size, and is counted as zero.", "The remaining notes are on the crystal's structure and ground state.", "Another structure of this formula, one built by analogy with a form of Li₂ZnI₄, in space group Pnma, lies 10 meV per atom below the crystal."]}, "run_times": {"this_property": ["r²SCAN+rVV10 single point with electric field gradients (7 atoms, 147 k-points): 15 s on 4 vCPUs (AMD EPYC)."]}}